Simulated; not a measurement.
{"formula": "Pd8InGa2", "space_group": "Immm", "property": "electric field gradients and quadrupole couplings", "method": {"name": "r²SCAN", "program": "our DFT code", "known_error": "In our tests on 74 crystals, 83 quadrupole couplings of various elements lay typically 10% from the measured ones, and within 25% four times in five, though small ones can be far off."}, "notes": ["The gradients are for atoms at rest. Vzz is the tensor's principal value of largest size. A coupling is the size of eQVzz/h, for the isotope's tabulated quadrupole moment Q (Stone, IAEA, INDC(NDS)-0833, 2021). A site's number counts its element's sites in the structure's order.", "Spin–orbit coupling is left out, which can move the gradients at and beside In. In our tests it moved some heavy elements' by next to nothing, and Bi's in Bi₂Se₃ by over half."], "caution": "Some of these results are doubtful; see the notes after them.", "structure": {"cell": {"a": 4.069, "b": 6.884, "c": 12.197}, "sites": [["Pd", "4g", 0, 0.3027, 0], ["Pd", "4i", 0, 0, 0.1509], ["Pd", "8l", 0, 0.2215, 0.3358], ["In", "2b", 0, 0.5, 0.5], ["Ga", "4j", 0.5, 0, 0.3148]], "relaxed_in": "r²SCAN", "starting_structure": "a calculated one from the Alexandria database"}, "values": {"sites": {"Pd1": {"Vzz_1e21_V_per_m2": -1.49, "asymmetry": 0.28, "isotope": "105Pd", "quadrupole_coupling_size_MHz": 23.7, "highest_NQR_line_MHz": 7.01}, "Pd2": {"Vzz_1e21_V_per_m2": -3.74, "asymmetry": 0.28, "isotope": "105Pd", "quadrupole_coupling_size_MHz": 59.7, "highest_NQR_line_MHz": 17.6}, "Pd3": {"Vzz_1e21_V_per_m2": 2.79, "asymmetry": 0.49, "isotope": "105Pd", "quadrupole_coupling_size_MHz": 44.5, "highest_NQR_line_MHz": 12.8}, "In": {"Vzz_1e21_V_per_m2": -2.33, "asymmetry": 0.91, "isotope": "115In", "quadrupole_coupling_size_MHz": 43.6, "highest_NQR_line_MHz": 6.75}, "Ga": {"Vzz_1e21_V_per_m2": 2.36, "asymmetry": 0.87, "Vzz_axis": "along c", "isotope": "69Ga", "quadrupole_coupling_size_MHz": 9.77, "highest_NQR_line_MHz": 5.46}}}, "ground_state": {"method": "r²SCAN", "program": "our DFT code", "energy_above_hull_meV_per_atom": 36, "magnetic_order": "none"}, "notes_on_the_results": {"notes": ["By Löwdin's projections, Ga's p orbital along the axis of Vzz holds 0.69 electrons, and the two across it 0.73 each on average. These counts move charge from anions to cations, so they compare only between sites with like neighbours, and to about 0.03 electron. In our tests an imbalance of under 0.2 electron followed the gradient poorly.", "The gradient at Pd1, Pd2 and Pd3 is what is left of large parts that cancel. In our repeats of gradients over 0.3 × 10²¹ V/m² that passed our other checks, our DFT code's and VASP's sizes differed by over a quarter at 3 of 36 sites of Pd and 12 of 55 of Pt.", "At Pd1, Pd2, Pd3 and In, a coarser mesh of k-points may change the gradient by up to a quarter, or by 0.04 × 10²¹ V/m² where it is small.", "Where the asymmetry is near 1, Vzz's sign and axis say little."]}, "run_times": {"this_property": ["Our DFT code, r²SCAN single point with electric field gradients (11 atoms, 1,080 k-points): 25 s on 16 vCPUs (Intel Xeon).", "Our DFT code, r²SCAN single point with electric field gradients (11 atoms, 480 k-points): 31 s on 4 vCPUs (Intel Xeon).", "Our DFT code, r²SCAN single point (11 atoms, 480 k-points): 63 s on 4 vCPUs (Intel Xeon).", "Together these used 13 vCPU-minutes."]}}